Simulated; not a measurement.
{"formula": "Sr8Pd3In4N5", "space_group": "Immm", "property": "Bader charges", "method": {"name": "r²SCAN, with Bader's analysis of the density", "program": "our DFT code", "known_error": "In our tests on over 100 crystals, our DFT code's and VASP's mean charges of an element differed by 0.01 e in the median, and by about 0.3 e at most, in perchlorates, where our DFT code's match a calculation with all the electrons."}, "notes": ["Sites are numbered by element in the order of the structure's list, and are given only where an element's atoms differ by 0.05 e or more.", "A Bader charge is not an oxidation state: in a salt it's usually smaller, and in an alloy it also counts how the atoms share the space.", "Our own script averages the atoms' charges, and gives any maximum of the density on a bond between two like atoms of a non-metal or metalloid to those atoms.", "Electrons between the atoms, as in an electride, count as an atom's unless the density has a maximum there."], "caution": "The crystal's structure or ground state is in some doubt; see the notes after the results.", "values": {"mean_charges_e": {"Sr": 1.39, "Pd": -0.3, "In": -0.53, "N": -1.61}, "charges_of_unlike_sites_e": {"Pd1": -0.15, "Pd2": -0.38, "In1": -0.5, "In2": -0.57, "N1": -1.32, "N2": -1.68}, "mean_basin_volumes_Å3": {"Sr": 19.9, "Pd": 25.1, "In": 36.9, "N": 17.1}}, "structure": {"cell": {"a": 3.837, "b": 12.646, "c": 19.259}, "sites": [["Sr", "8l", 0, 0.3483, 0.3988], ["Sr", "8l", 0, 0.3551, 0.2161], ["Pd", "2a", 0, 0, 0], ["Pd", "4i", 0, 0, 0.1892], ["In", "4g", 0, 0.3626, 0], ["In", "4i", 0, 0, 0.414], ["N", "2b", 0, 0.5, 0.5], ["N", "8l", 0, 0.1635, 0.1919]], "relaxed_in": "r²SCAN", "starting_structure": "a calculated one from the Open Quantum Materials Database"}, "ground_state": {"method": "r²SCAN", "program": "our DFT code", "energy_above_hull_meV_per_atom": 65, "magnetic_order": "ferromagnetic", "kind_of_order_is_decided_in_this_method": false}, "notes_on_the_results": {"notes": ["The remaining notes are on the crystal's structure and ground state.", "The magnetic order is undecided, since a rougher run with opposed spins, which are slight within the atomic spheres, ended near or below parallel spins and wasn't followed up. DFT often gives a metal weak moments that the real one lacks, so this one's may not be real."]}, "run_times": {"this_property": ["Our DFT code, r²SCAN single point with Bader charges (20 atoms, 216 k-points, spin-polarised): 80 s on 16 vCPUs (Intel Xeon)."]}}